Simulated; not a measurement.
{"formula": "Li2WSi2O7", "space_group": "P-1", "property": "effective masses", "method": {"name": "r²SCAN+U without spin–orbit coupling or phonons, as the bare bands' conductivity masses, averaged over each edge's carriers at 300 K", "program": "The DFT code and BoltzTraP2 26.3.1"}, "notes": ["A carrier's mass is the harmonic mean over directions.", "The distance to the next band is the least at one k-point, among the states within 0.1 eV of the edge.", "Spin–orbit coupling on its heavy atoms can change the masses markedly.", "The moments are held in their order, which a real crystal may have lost at 300 K. Another order, even of nearly the same energy, can halve or double a heavy mass.", "Values are capped at 50 mₑ. A heavier mass is only rough, and the interpolation's noise can make it far too light.", "These masses can depend strongly on the U, and with the same U two codes differed by a quarter in one of our tests. Real carriers in such a crystal may hop as small polarons, which are left out.", "Coordinates of k are in the reciprocal axes of the conventional cell.", "The remaining notes are on the crystal's structure and ground state.", "The gap in r²SCAN+U may be too narrow, but a U on Mo or W can also open a gap in a crystal that is really a metal.", "The magnetic orders were compared without spin–orbit coupling, which is strong on W, and can change which is lowest.", "r²SCAN+U can choose the wrong magnetic order, or give one to a crystal that really has none."], "caution": "Some of these results are doubtful; see the notes after them.", "structure": {"cell": {"a": 5.314, "b": 6.143, "c": 8.604, "alpha": 71.02, "beta": 87.1, "gamma": 85.08}, "sites": [["Li", "2i", 0.1965, 0.0555, 0.3527], ["Li", "2i", 0.2761, 0.199, 0.9689], ["W", "2i", 0.2574, 0.5758, 0.2218], ["Si", "2i", 0.1988, 0.733, 0.8427], ["Si", "2i", 0.2926, 0.2016, 0.6291], ["O", "2i", 0.0859, 0.2965, 0.7389], ["O", "2i", 0.0985, 0.32, 0.1425], ["O", "2i", 0.2177, 0.934, 0.6593], ["O", "2i", 0.2647, 0.8298, 0.9918], ["O", "2i", 0.2606, 0.3182, 0.4337], ["O", "2i", 0.3984, 0.5237, 0.8405], ["O", "2i", 0.4226, 0.813, 0.3089]], "relaxed_in": "r²SCAN+U (U = 3 eV on W)", "starting_structure": "a calculated one from the Alexandria database"}, "values": {"electron_mass_mₑ": 41, "electron_masses_by_direction_mₑ": {"at 22° from the normal to the bc plane": 22, "at 15° from [1−11]": "over 50", "at 11° from b": "over 50"}, "electron_density_of_states_mass_mₑ": 17, "effective_density_of_conduction_states_at_300_K_per_cm3": 1.8e+21, "conduction_bottom_at": "zone-boundary point k = (0, 0.5, 0.5)", "distance_to_the_next_conduction_band_of_its_spin_eV": 0.96, "hole_mass_mₑ": 4.5, "hole_masses_by_direction_mₑ": {"along a": 1.6, "at 4° from b": 27, "normal to the ab plane": "over 50"}, "hole_density_of_states_mass_mₑ": 7.8, "effective_density_of_valence_states_at_300_K_per_cm3": 5.5e+20, "valence_top_at": "zone-boundary point k = (0.5, 0.5, 0)", "distance_to_the_next_valence_band_of_its_spin_eV": 0.48}, "ground_state": {"method": "r²SCAN+U", "program": "dft", "energy_above_hull_meV_per_atom": 65, "magnetic_order": "antiferromagnetic"}, "notes_on_the_results": {"notes": ["Electrons, whose edge lies at the zone-boundary point k = (0, 0.5, 0.5): 21.8 mₑ at 22° from the normal to the bc plane, 52 at 15° from [1−11] and 120 at 11° from b, with a harmonic mean of 40.8. Their density-of-states mass, with all bands and valleys, is 17.0 mₑ. At the edge's own wavevector, the next band of its spin lies 1.05 eV higher. Among the states within 0.1 eV of the edge, that vertical distance falls to about 0.96 eV.", "Holes, whose edge lies at the zone-boundary point k = (0.5, 0.5, 0): 1.58 mₑ along a, 26.8 at 4° from b and 720 normal to the ab plane, with a harmonic mean of 4.46. Their density-of-states mass, with all bands and valleys, is 7.82 mₑ. At the edge's own wavevector, the next band of its spin lies 0.61 eV lower. Among the states within 0.1 eV of the edge, that vertical distance falls to about 0.48 eV.", "The remaining notes are on the crystal's structure and ground state.", "The lowest calculated mixture of competing phases rests on the fitted energy of W, with which that metal's compounds are usually off by 0.1 eV for each of its atoms, and seldom by over 0.3. Alloys and other metal-rich compounds of W are left out in r²SCAN+U, and one of them might lower the mixture."], "on_the_method": {"known_error": "We have no test on magnets or on bands as narrow as its electrons' and holes', whose masses depend strongly on the functional and the U, and whose real carriers often hop as small polarons."}}, "run_times": {"this_property": ["r²SCAN+U single point with band energies, 4 runs (24 atoms, 168 k-points, spin-polarised): from 88 s (bands at 100 k-points) to 2.2 min (bands at 320 k-points) on 16 vCPUs (Intel Xeon), summing to 7.2 min.", "BoltzTraP2, band interpolation and Boltzmann transport (24 atoms, 4 bands, 360 irreducible k-points): 2 s on 4 vCPUs (AMD EPYC).", "Together these used 1.9 vCPU-hours."]}}